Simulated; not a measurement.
{"formula": "Fe2IrAl", "space_group": "F-43m", "property": "magnetic ground state among collinear orders", "method": {"name": "r²SCAN", "program": "dft", "known_error": "On metals of V to Ni other than oxides and halides in our tests, it told rightly whether a magnet has a net moment or is an antiferromagnet in 82 of 96, made strong magnets' net moments 14% too large on average, and gave moments to 13 of 22 that have no magnetic order. Its competing phases and elements may have used any of our builds. Put on one zero, their energies agreed within 0.13 meV per atom in nine of ten, but about one magnetic run in fifty ended in another state."}, "notes": ["The moments are spins alone, and a site's is that within a sphere whose radius is about 0.4 of its atom's shortest bond.", "A label such as Fe1 counts that element's sites, in the structure's order.", "The values with spin–orbit coupling rest on a further run, with no atom moved and the spins started along c. All the others leave it out.", "Moments that are too large can reverse the polarisation's sign, as they do in iron.", "r²SCAN puts the magnetic metals Cr, Fe and Co too low in energy beside many of their compounds, so one that has been made can seem unstable, most of all where that element is among its competing phases.", "In our tests r²SCAN made most magnetic metals' net moments too large, a few by over half. A weak moment can be several times too large, and even a large one may not be real."], "caution": "Some of these results are doubtful; see the notes after them.", "structure": {"cell": {"a": 5.894}, "sites": [["Fe", "4a", 0, 0, 0], ["Fe", "4c", 0.25, 0.25, 0.25], ["Ir", "4b", 0.5, 0.5, 0.5], ["Al", "4d", 0.75, 0.75, 0.75]], "relaxed_in": "r²SCAN", "starting_structure": "a calculated one from the Open Quantum Materials Database"}, "values": {"magnetic_order": "ferromagnetic", "kind_of_order_is_decided_in_this_method": true, "net_moment_μB_per_formula_unit": 5.53, "magnetisation_T": 1.26, "site_moments_μB": {"Fe1": 2.5, "Fe2": 2.98, "Ir": 0.4, "Al": -0.07}, "spin_polarisation_at_fermi_level_percent": -53, "with_spin_orbit": {"sizes_of_spin_moments_μB": {"Fe": {"from": 2.51, "to": 2.98}, "Ir": 0.39}, "net_spin_moment_μB_per_formula_unit": 5.54}, "without_it_on_the_same_k_points": {"sizes_of_spin_moments_μB": {"Fe": {"from": 2.51, "to": 2.99}, "Ir": 0.4}, "net_spin_moment_μB_per_formula_unit": 5.55}, "list_of_orders": [{"order": "parallel spins", "energy_meV_per_magnetic_atom": 0}, {"order": "spins opposed in 1/4 of the Fe1–Fe2 pairs at 2.55 Å, none of the Fe2–Fe2 pairs at 4.17 Å and 1/4 of the Fe1–Fe2 pairs at 4.89 Å", "energy_meV_per_magnetic_atom": 94}, {"order": "spins opposed in 1/4 of the Fe1–Fe2 pairs at 2.55 Å, half of the Fe2–Fe2 pairs at 4.17 Å and 7/12 of the Fe1–Fe2 pairs at 4.89 Å", "energy_meV_per_magnetic_atom": 125}, {"order": "spins opposed in all of the Fe1–Fe2 pairs at 2.55 Å, none of the Fe2–Fe2 pairs at 4.17 Å and all of the Fe1–Fe2 pairs at 4.89 Å", "energy_meV_per_magnetic_atom": 426}]}, "ground_state": {"method": "r²SCAN", "program": "dft", "energy_above_hull_meV_per_atom": 93}, "notes_on_the_results": {"notes": ["By their coarse meshes of k-points, the list's energies can be several meV off.", "The polarisation is averaged over about 0.1 eV, and is negative since it favours the minority spin.", "This is the lowest state found from ten collinear starts. The list's distances and energies, per Fe, are from rougher runs with fewer k-points, on the structure relaxed from parallel spins. With the two compared states relaxed and with the full k-points, the best other state of short period (spins opposed in 1/4 of the Fe1–Fe2 pairs at 2.55 Å, half of Fe2–Fe2 at 4.17 Å and 3/4 of Fe1–Fe2 at 4.89 Å) lies 123 meV per Fe higher. An order that turns over less often, as with two layers up and two down, or unevenly, as with one spin in four, lies closer to parallel spins, at +84 meV per Fe with the full k-points, but isn't counted as the best other state. The list leaves out further states, from +126 up."]}}